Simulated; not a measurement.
{"material": "HfO2 with Cr on 12.5% of the cation sites and compensating vacancies on 3.12% of the O sites, stress-free", "series": ["HfO2 with 4 X on cation sites and 2 anion vacancies, in a cell of 32 formula units, stress-free: the element X changes", "Fluorite oxides with 4 Cr on cation sites and 2 anion vacancies, in a cell of 32 formula units, stress-free: the host changes", "HfO2 with 2n Cr on cation sites and n anion vacancies, in a cell of 32 formula units, stress-free: the number n changes"], "method": "Plane-wave PAW DFT in our DFT code, with static nuclei, in a neutral periodic cell of 32 formula units, Hf28Cr4O62. Structures were searched with the learned potential PET-MAD, which also proposed the steps, and relaxed on r²SCAN+rVV10's forces at the k-point (¼, ¼, ¼). Values in r²SCAN, PBEsol and LDA are each relaxed again in that functional, on its own lattice, and HSE06's are single points on the r²SCAN+rVV10 structures. Energies, gaps and charges are taken on four k-points that include Γ, after a search for lower electronic states, which also tries spin in the main method, and in the others if the gap is narrow. A gap is between the last filled and the first empty level there, a defect's included. The smooth cutoff is centred at 570 eV, or 510 eV in HSE06. The cell's edges are free and its angles held. The polar phase's long axis is a, its polar and spacer layers alternate along b, and its polar axis is c. Space groups are those of the pure oxides. The starting state was tested for a plateau by relaxing its atoms further, towards 0.001 eV/Å, and then its cell if they moved, and any fall of over 0.5 meV per formula unit was kept. The reversed states and any minimum on a route weren't tested so. The cations are in one fixed quasi-random arrangement. The moments of Cr start high and parallel, and there is no Hubbard U. The search for lower states seldom changes that order, though opposed moments can lie lower, and by unlike amounts in different structures. VASP 6.6.1 repeated the r²SCAN+rVV10 points at (¼, ¼, ¼) and 600 eV. Coordinations are Hoppe's effective ones, with their weighted bond lengths. The dopants' and vacancies' sites aren't searched again in the reversed state, so it can differ in energy. Uniform reversal is a climbing elastic band on which the rows of anions along c are held in step, as is the ions' net shift along a and b. The atoms are otherwise free. A barrier is its top over the starting state. That top wasn't tested for a second unstable direction, so a lower way may lie beside it. The polarisation is half the charge that a reversal moves along c, by Berry phases. Those phases, and the images' and the reversed state's energies, are at (¼, ¼, ¼). The steepest slope is the field along c at which the band's own path would run downhill throughout. Nothing is relaxed in a field, so it only estimates the intrinsic coercive field. Real films switch by nuclei and moving walls, at lower fields. The free path holds no atoms, and its barrier depends on the cell's size. It was searched with PET-MAD, on which its way between the saddles rests. The other methods have only the saddle that is highest in the main one.", "known_errors": ["The checks against measurements give mean differences, for r²SCAN+rVV10 unless another method is named. Our marks were set beforehand. A value's is in brackets, and changes between compositions or stresses have to be within 50% of their size, with 80% going the right way.", "The polarisation by the tetragonal route, against spontaneous ones inferred from Y-doped HfO2 films: 12% off on 3 values (mark 20%). This met our marks.", "That polarisation, against √3 times the remanent one of (111) HfO2 films with Ce, Y or Zr: 2.1 times as large on 5 values (mark 20%); the changes are 46% off; 2 of 2 go the right way. This missed our marks. A remanent value counts only the part of a film that is polar and switches.", "The steepest slope of a uniform reversal's energy against its polarisation, on the route where it's least, against the coercive fields along c of (111) HfO2 films with Ce, Y or Zr: 7.7 times as large on 5 values (mark 50%). This missed our marks. Films switch by nuclei and moving walls.", "Barriers have no measured values. Other dopants weren't checked, nor the effects of vacancies or strain.", "VASP's r²SCAN+rVV10 differs by 4% on 22 barriers (of 74 meV per formula unit on average).", "In undoped crystals, on 24 barriers (of 106 meV per formula unit on average), the differences from the RPA are 5% for r²SCAN+rVV10, 7% for r²SCAN, 5% for PBEsol, 9% for LDA and 12% for HSE06.", "The free path is searched twice, the second time harder, and the lower sound one is kept. ", "Our DFT code warns that the Berry phases' mesh is coarse, but 2×2×4 k-points changed 15 polarisations by 0.3% at most.", "Another quasi-random arrangement of the dopants changed 48 uniform barriers by 11% on average, and 37 meV per formula unit at most."], "doubts": ["Some of these results are doubtful; see the notes after them."], "starting_state": {"r²SCAN+rVV10": {"a_b_c_A": [5.204, 4.99, 5.042], "volume_per_cation_site_A3": 32.74, "by_element": {"Cr": {"coordination": 5.8, "bond_A": 2.013, "bader_charge_e": 1.88}, "Hf": {"coordination": 6.5, "bond_A": 2.119, "bader_charge_e": 2.72}, "O": {"coordination": 3.3, "bond_A": 2.105, "bader_charge_e": -1.35}}, "mean_anion_shifts_from_fluorite_A": {"tetragonal_along_a": 0.343, "polar_along_c": 0.247, "antipolar_along_c": 0.283}, "moment_muB": 12.0}, "gap_eV": {"r²SCAN+rVV10": 2.07, "HSE06": 3.97}}, "uniform_reversal": {"by the tetragonal structure": {"motion": "The threefold oxygens go back through their fluorite sites, and the same layers end polar.", "barrier_meV_per_formula_unit": {"r²SCAN+rVV10": 105.6, "r²SCAN": 102.8, "PBEsol": 102.0, "LDA": 107.4, "HSE06": 101.0, "r²SCAN+rVV10 in VASP": 108.6}, "polarisation_uC_per_cm2": {"r²SCAN+rVV10": 40.5, "r²SCAN": 38.0, "PBEsol": 40.4, "LDA": 44.0}, "reversed_state's_energy_meV_per_formula_unit": {"r²SCAN+rVV10": 43.6, "r²SCAN": 38.9, "PBEsol": 42.5, "LDA": 48.5}, "no_field": "In r²SCAN+rVV10, r²SCAN, PBEsol and LDA the band takes another way, or is too irregular for one.", "r²SCAN+rVV10": {"tetragonal_minimum": "a distorted one, in which only 38% of the Hf and Zr that could have eight bonds keep them", "anions'_mean_travel_against_the_cations_A": 0.446, "effective_charge_of_an_anion_over_that_travel_e": -1.92, "images": {"charge_switched_uC_per_cm2": [0.0, 3.1, 7.4, 13.6, 21.5, 28.4, 34.9, 36.0, 36.2, 35.7, 41.8, 52.5, 63.2, 72.6, 78.5, 81.1], "energy_meV_per_formula_unit": [0.0, 8.4, 19.4, 34.2, 41.8, 38.2, 33.2, 38.3, 47.0, 68.7, 73.6, 90.7, 105.6, 92.9, 63.4, 43.6], "largest_force_left_eV_per_A": 0.08}}, "top": {"r²SCAN+rVV10": {"a_b_c_A": [5.189, 5.039, 5.037], "volume_per_cation_site_A3": 32.92, "by_element": {"Cr": {"coordination": 5.4, "bond_A": 2.007, "bader_charge_e": 1.88}, "Hf": {"coordination": 6.2, "bond_A": 2.111, "bader_charge_e": 2.72}, "O": {"coordination": 3.2, "bond_A": 2.099, "bader_charge_e": -1.35}}, "mean_anion_shifts_from_fluorite_A": {"tetragonal_along_a": 0.305, "polar_along_c": -0.1, "antipolar_along_c": -0.126}, "moment_muB": 12.0}, "gap_eV": {"r²SCAN+rVV10": 2.25, "HSE06": 4.2}}}, "with the layers changing roles": {"motion": "The spacer layers turn polar as the polar ones turn into spacers. Halfway is the Pbcn structure, or the tetragonal one where the antipolar shift vanishes.", "barrier_meV_per_formula_unit": {"r²SCAN+rVV10": 110.9, "r²SCAN": 82.3, "PBEsol": 107.2, "HSE06": 72.4, "r²SCAN+rVV10 in VASP": 120.5}, "HSE06_along_the_band": {"about": "The r²SCAN+rVV10 top is image 6, where the start is 0. HSE06 was run on each inner image whose r²SCAN+rVV10 energy over the start is positive and exceeds 80% of HSE06's at that top, and its highest counts as its top. Its own path wasn't relaxed.", "energy_by_image_meV_per_formula_unit": {"3": 45.9, "4": 55.4, "5": 66.3, "6": 70.1, "7": 65.0, "8": 67.0, "9": 72.4, "10": 61.0}}, "another_way": "In r²SCAN+rVV10 this band keeps an antipolar shift halfway, as the Pbcn structure does. A second band to the same state, begun by the tetragonal structure, has a barrier of 103.2 meV per formula unit. So this route's other values aren't for the lowest way to that state. It's also under the other routes' barriers to reversal.", "polarisation_uC_per_cm2": {"r²SCAN+rVV10": 44.5, "r²SCAN": 42.5, "PBEsol": 44.6, "LDA": 46.9}, "steepest_slope_as_a_field_there_and_back_MV_per_cm": {"r²SCAN+rVV10": [16.9, 15.7], "r²SCAN": [14.1, 12.0], "PBEsol": [16.4, 15.1]}, "reversed_state's_energy_meV_per_formula_unit": {"r²SCAN+rVV10": 38.5, "r²SCAN": 37.8, "PBEsol": 36.9, "LDA": 38.7}, "no_field": "In LDA the band takes another way, or is too irregular for one.", "antipolar_shift_near_halfway_A": {"r²SCAN+rVV10": 0.34, "r²SCAN": 0.38, "PBEsol": 0.34, "LDA": 0.1}, "r²SCAN+rVV10": {"anions'_mean_travel_against_the_cations_A": 0.488, "effective_charge_of_an_anion_over_that_travel_e": -1.92, "images": {"charge_switched_uC_per_cm2": [0.0, 7.9, 16.8, 25.5, 33.6, 40.6, 46.4, 50.3, 54.1, 62.7, 71.9, 81.1, 88.9], "energy_meV_per_formula_unit": [0.0, 15.4, 45.8, 71.9, 89.6, 105.2, 111.0, 109.9, 109.5, 102.6, 78.9, 50.5, 38.5], "largest_force_left_eV_per_A": 0.08}}, "top": {"r²SCAN+rVV10": {"a_b_c_A": [5.51, 4.936, 5.113], "volume_per_cation_site_A3": 34.76, "by_element": {"Cr": {"coordination": 5.5, "bond_A": 1.977, "bader_charge_e": 1.89}, "Hf": {"coordination": 5.6, "bond_A": 2.073, "bader_charge_e": 2.72}, "O": {"coordination": 2.9, "bond_A": 2.063, "bader_charge_e": -1.35}}, "mean_anion_shifts_from_fluorite_A": {"tetragonal_along_a": 0.493, "polar_along_c": 0.0, "antipolar_along_c": 0.336}, "moment_muB": 12.0}, "gap_eV": {"r²SCAN+rVV10": 1.42, "HSE06": 3.12}}}, "across the cation planes": {"motion": "The threefold oxygens go on through a plane of cations, by the Pbcm structure. That moves charge the opposite way to the other two routes.", "barrier_meV_per_formula_unit": {"r²SCAN+rVV10": 169.0, "r²SCAN": 172.8, "PBEsol": 161.2, "LDA": 165.4, "HSE06": 183.5, "r²SCAN+rVV10 in VASP": 171.8}, "polarisation_uC_per_cm2": {"r²SCAN+rVV10": 74.9, "r²SCAN": 75.7, "PBEsol": 74.9, "LDA": 75.1}, "steepest_slope_as_a_field_there_and_back_MV_per_cm": {"r²SCAN+rVV10": [23.0, 24.1], "r²SCAN": [23.0, 24.1], "PBEsol": [22.7, 23.7], "LDA": [24.0, 25.4]}, "reversed_state's_energy_meV_per_formula_unit": {"r²SCAN+rVV10": 23.4, "r²SCAN": 21.7, "PBEsol": 19.9, "LDA": 22.2}, "r²SCAN+rVV10": {"anions'_mean_travel_against_the_cations_A": 0.777, "effective_charge_of_an_anion_over_that_travel_e": -2.03, "images": {"charge_switched_uC_per_cm2": [0.0, 11.0, 27.3, 46.0, 66.8, 87.8, 103.8, 117.6, 130.1, 140.6, 149.8], "energy_meV_per_formula_unit": [0.0, 23.8, 99.7, 138.8, 155.0, 169.1, 156.1, 123.7, 84.1, 50.6, 23.4], "largest_force_left_eV_per_A": 0.07}}, "top": {"r²SCAN+rVV10": {"a_b_c_A": [5.234, 4.92, 5.047], "volume_per_cation_site_A3": 32.49, "by_element": {"Cr": {"coordination": 5.0, "bond_A": 1.968, "bader_charge_e": 1.85}, "Hf": {"coordination": 6.3, "bond_A": 2.114, "bader_charge_e": 2.71}, "O": {"coordination": 3.1, "bond_A": 2.088, "bader_charge_e": -1.34}}, "mean_anion_shifts_from_fluorite_A": {"tetragonal_along_a": 0.35, "polar_along_c": 0.7, "antipolar_along_c": 0.689}, "moment_muB": 12.0}, "gap_eV": {"r²SCAN+rVV10": 1.9, "HSE06": 3.78}}}}, "easiest_uniform_route": {"r²SCAN+rVV10": "with the layers changing roles", "r²SCAN": "with the layers changing roles", "note": "r²SCAN+rVV10 counts the second band with the layers changing roles. The other methods have only the first bands."}, "lowest_free_path_found": {"search": "PET-MAD relaxed 14 paths, towards 3 reversed states. The one that was kept, by its r²SCAN+rVV10 top, began as the route with the layers changing roles, taken as a moving front. It has 2 high summits in PET-MAD, of which r²SCAN+rVV10 refined 2. No path began from the second, lower band with the layers changing roles, which might have led to a lower one.", "barrier_meV_per_formula_unit": {"r²SCAN+rVV10": 58.9, "HSE06": 55.5, "r²SCAN+rVV10 in VASP": 61.2}, "PET-MAD": {"deepest_well_on_the_way_under_both_polar_states_meV_per_formula_unit": 24}, "r²SCAN+rVV10": {"barrier_eV_per_cell": 1.88, "barrier_over_the_lowest_uniform_one": 0.57, "rows_of_oxygen_at_the_top": {"under a fifth of the way": 1, "on their way": 2, "over four fifths of the way": 13}}, "top": {"r²SCAN+rVV10": {"a_b_c_A": [5.235, 4.999, 5.04], "volume_per_cation_site_A3": 32.97, "by_element": {"Cr": {"coordination": 5.2, "bond_A": 1.985, "bader_charge_e": 1.87}, "Hf": {"coordination": 6.3, "bond_A": 2.114, "bader_charge_e": 2.72}, "O": {"coordination": 3.2, "bond_A": 2.1, "bader_charge_e": -1.35}}, "mean_anion_shifts_from_fluorite_A": {"tetragonal_along_a": 0.346, "polar_along_c": -0.182, "antipolar_along_c": 0.24}, "moment_muB": 12.0}, "gap_eV": {"r²SCAN+rVV10": 1.57, "HSE06": 3.31}}}, "changes": {"from": "HfO2, stress-free", "the barrier to uniform reversal by the tetragonal structure, in meV per formula unit": {"r²SCAN+rVV10": 20.0, "r²SCAN": 18.2, "PBEsol": 22.2, "LDA": 28.5, "HSE06": 20.8, "methods_agree_on_the_sign": "yes"}, "the barrier to uniform reversal with the layers changing roles, in meV per formula unit": {"r²SCAN+rVV10": 18.1, "r²SCAN": 16.8, "PBEsol": 16.9, "HSE06": 20.4, "methods_agree_on_the_sign": "yes among these, but there is no value in LDA"}, "the barrier to uniform reversal across the cation planes, in meV per formula unit": {"r²SCAN+rVV10": 1.3, "r²SCAN": -9.2, "PBEsol": -9.3, "LDA": -0.8, "HSE06": -16.6, "methods_agree_on_the_sign": "too close to tell"}, "the barrier on the lowest free path found, in meV per formula unit": {"r²SCAN+rVV10": -2.0, "methods_agree_on_the_sign": "too close to tell among these, but there is no value in r²SCAN, PBEsol and LDA", "note": "The two paths lead to different reversed states, by different routes, which the methods can rank differently."}, "the polarisation that reverses by the tetragonal structure, in μC/cm²": {"r²SCAN+rVV10": -13.4, "r²SCAN": -14.2, "PBEsol": -14.0, "LDA": -12.9, "methods_agree_on_the_sign": "yes"}, "the polarisation that reverses across the cation planes, in μC/cm²": {"r²SCAN+rVV10": 6.7, "r²SCAN": 6.4, "PBEsol": 7.2, "LDA": 7.7, "methods_agree_on_the_sign": "yes"}}, "r²SCAN+rVV10_structure_at_the_top_by_the_tetragonal_structure": {"cell_A": [[10.377, 0.0, 0.0], [0.0, 10.078, 0.0], [0.0, 0.0, 10.074]], "fractional_positions": {"Cr": "0.9744 0.0036 0.0141; 0.2827 0.5096 0.2708; 0.4892 0.4900 0.5415; 0.4797 0.7271 0.7501", "Hf": "0.0006 0.0112 0.5176; 0.0160 0.2487 0.2627; 0.0162 0.2430 0.7780; 0.9914 0.5122 0.0227; 0.9810 0.5004 0.5105; 0.0090 0.7637 0.2516; 0.9904 0.7418 0.7562; 0.2693 0.0181 0.2744; 0.2544 0.0200 0.7748; 0.2502 0.2510 0.0253; 0.2385 0.2743 0.5100; 0.2565 0.5088 0.7706; 0.2474 0.7336 0.0302; 0.2179 0.7341 0.5140; 0.5094 0.0074 0.0357; 0.5079 0.0014 0.5147; 0.5090 0.2585 0.2872; 0.5088 0.2386 0.7753; 0.4959 0.5028 0.0235; 0.5066 0.7360 0.2865; 0.7641 0.0012 0.2767; 0.7670 0.9982 0.7822; 0.7440 0.2432 0.0281; 0.7421 0.2375 0.5296; 0.7521 0.4981 0.2715; 0.7573 0.5044 0.7802; 0.7310 0.7433 0.0259; 0.7207 0.7268 0.5341", "O": "0.1598 0.1327 0.1576; 0.1132 0.1337 0.4000; 0.1524 0.1311 0.6446; 0.1106 0.1021 0.9023; 0.0805 0.3577 0.1065; 0.1611 0.3967 0.3755; 0.0788 0.3597 0.6185; 0.1702 0.3574 0.8694; 0.1468 0.6138 0.1561; 0.0750 0.6517 0.4083; 0.1240 0.6087 0.6458; 0.1124 0.6453 0.8942; 0.0910 0.8625 0.0939; 0.1659 0.8808 0.3749; 0.1055 0.8741 0.6386; 0.4083 0.1336 0.1593; 0.3625 0.1430 0.4110; 0.4023 0.0949 0.6610; 0.3651 0.1226 0.9069; 0.3383 0.3880 0.1352; 0.4066 0.4018 0.3878; 0.3443 0.3838 0.6398; 0.4168 0.3773 0.8861; 0.3928 0.6353 0.1464; 0.3364 0.6605 0.3805; 0.3688 0.6365 0.6331; 0.3637 0.6237 0.8980; 0.3396 0.9022 0.0750; 0.4208 0.9059 0.3554; 0.3376 0.8477 0.7777; 0.6488 0.1139 0.1498; 0.6139 0.1156 0.3961; 0.6514 0.0953 0.6481; 0.6132 0.1178 0.9015; 0.5906 0.3622 0.1334; 0.6721 0.3492 0.3729; 0.5758 0.3318 0.6101; 0.6691 0.3496 0.8679; 0.6368 0.6191 0.1536; 0.5887 0.6011 0.4070; 0.6177 0.5945 0.6553; 0.6180 0.6073 0.9041; 0.5913 0.8603 0.1414; 0.6647 0.8608 0.3898; 0.5536 0.8356 0.6166; 0.6506 0.8703 0.8865; 0.8952 0.1423 0.1489; 0.8631 0.1350 0.4004; 0.9000 0.1303 0.6499; 0.8644 0.1373 0.9009; 0.8295 0.4098 0.0983; 0.9171 0.3995 0.3478; 0.8252 0.3958 0.6094; 0.9269 0.4073 0.8553; 0.8908 0.6427 0.1462; 0.8324 0.6298 0.3996; 0.8756 0.6284 0.6443; 0.8584 0.6473 0.8941; 0.8411 0.8974 0.1141; 0.9208 0.9000 0.3666; 0.8346 0.8752 0.6299; 0.9355 0.9003 0.8625"}}, "notes_on_the_results": {"doubts": ["In LDA the band with the layers changing roles settled on another way than in r²SCAN+rVV10, so its top (100.4 meV per formula unit) isn't counted as this route's barrier.", "On the route across the cation planes, in r²SCAN+rVV10, r²SCAN, PBEsol and LDA, an atom ends on another site than its own, as when it fills a vacancy. That hop is part of the route's energies and of the charge that it moves.", "r²SCAN+rVV10 found no saddle near the free path's top, which was only relaxed across PET-MAD's path, and wasn't relaxed in other functionals.", "The free path's top lies at 0.71 eV a cell in PET-MAD and 1.89 in r²SCAN+rVV10, where an atom has moved 0.35 Å from the path. So the search is a poor guide here, and it wasn't tested that this saddle still joins the two states."]}, "run_times": ["tighter r²SCAN+rVV10 relaxations of the phases in our DFT code, 15 runs (94 atoms): 206 to 518 s each on 8 vCPUs (AMD EPYC, Intel Xeon).", "one route's r²SCAN+rVV10 relaxations and elastic bands in our DFT code, with starts and steps from PET-MAD, 5 runs (94 atoms): 2,733 to 24,007 s each on 8 vCPUs (AMD EPYC, AMD EPYC 9755, Intel Xeon).", "a search for paths with PET-MAD, and its r²SCAN+rVV10 saddles in our DFT code, 2 runs (94 atoms): 4,722 to 7,972 s each on 16 vCPUs (Intel Xeon 6975P-C).", "r²SCAN+rVV10 single points in our DFT code, with a search for lower electronic states and Bader charges (94 atoms): 3,041 s on 8 vCPUs (AMD EPYC 9755).", "the phases, bands and saddle relaxed again in r²SCAN, in our DFT code, with steps from PET-MAD (94 atoms): 11,230 s on 8 vCPUs (AMD EPYC 9755).", "tighter r²SCAN relaxations of the phases in our DFT code (94 atoms): 800 s on 8 vCPUs (AMD EPYC 9755).", "r²SCAN single points in our DFT code, with a search for lower electronic states (94 atoms): 2,611 s on 8 vCPUs (AMD EPYC 9755).", "the phases, bands and saddle relaxed again in PBEsol, in our DFT code, with steps from PET-MAD (94 atoms): 6,001 s on 8 vCPUs (AMD EPYC 9755).", "tighter PBEsol relaxations of the phases in our DFT code (94 atoms): 551 s on 8 vCPUs (AMD EPYC 9755).", "PBEsol single points in our DFT code, with a search for lower electronic states (94 atoms): 1,431 s on 8 vCPUs (AMD EPYC 9755).", "the phases, bands and saddle relaxed again in LDA, in our DFT code, with steps from PET-MAD (94 atoms): 8,529 s on 8 vCPUs (AMD EPYC 9755).", "tighter LDA relaxations of the phases in our DFT code (94 atoms): 353 s on 8 vCPUs (AMD EPYC 9755).", "LDA single points in our DFT code, with a search for lower electronic states (94 atoms): 1,692 s on 8 vCPUs (AMD EPYC 9755).", "HSE06 single points in our DFT code, with a search for lower electronic states, 2 runs (94 atoms): 215 to 222 s each on one H100.", "r²SCAN+rVV10 single points in our DFT code, with a search for lower electronic states and Berry phases (94 atoms): 8,544 s on 8 vCPUs (AMD EPYC 9755).", "r²SCAN single points in our DFT code, with a search for lower electronic states and Berry phases (94 atoms): 8,284 s on 8 vCPUs (AMD EPYC 9755).", "PBEsol single points in our DFT code, with a search for lower electronic states and Berry phases (94 atoms): 5,693 s on 8 vCPUs (AMD EPYC 9755).", "LDA single points in our DFT code, with a search for lower electronic states and Berry phases (94 atoms): 4,638 s on 8 vCPUs (AMD EPYC 9755).", "r²SCAN+rVV10 single points in our DFT code, with a search for lower electronic states, 3 runs (94 atoms): 906 to 1,909 s each on 8 vCPUs (AMD EPYC 9755, Intel Xeon)."]}